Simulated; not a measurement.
{"formula": "FeON", "space_group": "I4/mmm", "property": "relaxed structure and formation energy", "method": {"name": "r²SCAN", "program": "dft", "known_error": "On oxides and halides in our tests, it missed measured formation enthalpies by 0.07 eV per atom and volumes by 1% on average. Its competing phases and elements may have used one too. Put on one zero, their energies agreed within 0.13 meV per atom in nine of ten, but about one magnetic run in fifty ended in another state."}, "notes": ["The hull is built from a list of measured and predicted phases of these elements, in the same method. Most of those were relaxed by a learned potential and then loosely by DFT, which in a few left the potential's cell as it was.", "In our tests the cohesive energies of 22 transition metals missed by 0.4 eV per atom on average, and a compound carries its elements' errors in proportion.", "Its gap is called direct or indirect in the zone of the magnetic cell, which is twice as large as the crystal's primitive cell and folds its bands.", "r²SCAN can choose the wrong magnetic order, or give one to a crystal that really has none."], "caution": "Some of these results are doubtful; see the notes after them.", "values": {"formation_energy_eV_per_atom": -0.834, "energy_above_hull_meV_per_atom": 151, "cohesive_energy_eV_per_atom": 4.93, "band_gap_eV": 0.35, "gap_is_direct": true, "least_direct_gap_eV": 0.35, "density_g_per_cm3": 4.51, "volume_Å3_per_atom": 10.55, "magnetic_order": "antiferromagnetic", "kind_of_order_is_decided_in_this_method": true, "net_moment_μB_per_formula_unit": 0.0, "dimensions_of_bonding": 3, "is_polar": false, "nearest_neighbours_Å": {"N–N": 1.14, "Fe–N": 1.88, "Fe–O": 2.1}, "neighbours": {"Fe": "1 N at 1.88 Å and 5 O (4 at 2.10 and 1 at 2.15 Å) [FeNO₅ octahedron, angles 81 to 99°]", "O": "5 Fe (4 at 2.10 and 1 at 2.15 Å)", "N": "1 N at 1.14 Å and 1 Fe at 1.88 Å (N–N–Fe 180°)"}, "shortest_distances_of_other_pairs_Å": {"Fe–Fe": 2.93}, "lowest_mixture_of_other_formulas": [{"formula": "Fe3O4", "space_group": "Fd-3m", "share_of_atoms": 0.583, "formation_energy_eV_per_atom": -1.639, "structure_is_from": "the Materials Project"}, {"formula": "N2", "space_group": "Pa-3", "share_of_atoms": 0.25, "formation_energy_eV_per_atom": -0.016, "structure_is_from": "the Materials Project"}, {"formula": "FeN", "space_group": "F-43m", "share_of_atoms": 0.167, "formation_energy_eV_per_atom": -0.15, "structure_is_from": "the Materials Project"}], "energy_above_that_mixture_meV_per_atom": 151}, "structure": {"cell": {"a": 2.929, "c": 14.755}, "sites": [["Fe", "4e", 0, 0, 0.1663], ["O", "4e", 0, 0, 0.3119], ["N", "4e", 0, 0, 0.0387]], "relaxed_in": "r²SCAN", "before_relaxation": {"source": "a calculated one from the Alexandria database", "space_group": "Fmmm", "cell": {"a": 4.072, "b": 4.538, "c": 16.485}, "sites": [["Fe", "8i", 0, 0, 0.1809], ["O", "8i", 0, 0, 0.3179], ["N", "8i", 0, 0, 0.0339]]}}, "notes_on_the_results": {"notes": ["DFT reaches this structure both by itself and after a learned potential has taken the relaxation's first steps. No distortion of lower symmetry was looked for, except any that an order of spins or orbitals brings, so the crystal may be unstable against one.", "The crystal's relaxation began in space group Fmmm with 6 atoms in the primitive cell, and ended within 0.03 Å of the higher symmetry of space group I4/mmm.", "Through its 5 O and 1 N, Fe shares edges with 8 Fe, and corners with 4 Fe (Fe–O–Fe 162°).", "The formation energy is relative to ferromagnetic bcc Fe, O₂ molecules and N₂ molecules.", "No other structure of this formula was found to lie lower.", "In its magnetic order, a distortion strains the crystal by up to 0.5% and shifts atoms by up to 0.01 Å, which is averaged out in the structure that is given.", "Without a U, the gap in r²SCAN of a compound with moments on an open d shell can be several times too narrow."]}, "run_times": {"relaxation_and_ground_state": ["The learned potential PET-OMat, first guess at the structure, which DFT may not use (6 atoms): 10 s on 4 vCPUs (AMD EPYC).", "r²SCAN single point, 7 runs (6 atoms, spin-polarised): from 21 s (120 k-points) to 44 s (585 k-points, light settings) on 4 vCPUs (AMD EPYC), summing to 4.3 min.", "r²SCAN single point, 2 runs (12 atoms, spin-polarised, light settings): 16 s (324 k-points) and 31 s (392 k-points) on 16 vCPUs (AMD EPYC).", "r²SCAN relaxation, 10 runs (spin-polarised): from 11 s (6 atoms, 675 k-points, 6 steps) to 50 s (12 atoms, 756 k-points, 4 steps) on 16 vCPUs (AMD EPYC), summing to 3.7 min.", "r²SCAN relaxation, 4 runs (6 atoms): from 9 s (243 k-points, spin-polarised, 2 steps) to 18 s (243 k-points, spin-polarised, 9 steps) on 4 vCPUs (AMD EPYC), summing to 53 s.", "r²SCAN single point, 7 runs (6 atoms): from 7 s (675 k-points, light settings) to 14 s (675 k-points, spin-polarised, light settings) on 4 vCPUs (AMD EPYC), summing to 73 s.", "r²SCAN single point, 10 runs (spin-polarised, light settings): from 7 s to 15 s (both of those: 12 atoms, 384 k-points) on 16 vCPUs (AMD EPYC), summing to 1.7 min.", "r²SCAN single point with band energies, 2 runs (12 atoms, 336 k-points, spin-polarised): 9 s (bands at 7 k-points) and 22 s (bands at 467 k-points) on 16 vCPUs (AMD EPYC).", "Together these used 2.2 vCPU-hours."]}}